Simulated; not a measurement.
{"formula": "Sr3CrSn2O9", "space_group": "C2/m", "property": "electric field gradients and quadrupole couplings", "method": {"name": "r²SCAN+U (U = 1 eV on Cr)", "program": "dft", "known_error": "In our tests on 74 crystals, none a known magnet or with a U, 83 quadrupole couplings lay typically 10% from the measured ones, but small ones can be far off, and in four salts with nearly degenerate d orbitals Fe's Mössbauer splittings were mostly 1.6 to 3 times too large."}, "notes": ["The gradients are for atoms at rest. Vzz is the tensor's principal value of largest size. A coupling is the size of eQVzz/h, for the isotope's tabulated quadrupole moment Q (Stone, IAEA, INDC(NDS)-0833, 2021). A site's number counts its element's sites in the structure's order.", "Spin–orbit coupling is left out, which can move the gradients at and beside Sn. In our tests it moved some heavy elements' by next to nothing, and Bi's in Bi₂Se₃ by over half.", "The gradients are those of the magnetic state, whose order, uneven filling of the orbitals or slight distortion can give a site a gradient or an asymmetry that the structure's symmetry forbids. Where it makes a site's atoms differ, the largest is given. An NQR line leaves out the hyperfine field of that order, which would split it.", "The remaining notes are on the crystal's structure and ground state.", "r²SCAN+U can choose the wrong magnetic order, or give one to a crystal that really has none.", "With a U, an order of the d orbitals can distort a crystal far more than it really does."], "caution": "Some of these results are doubtful; see the notes after them.", "values": {"sites": {"Sr1": {"Vzz_1e21_V_per_m2": 2.57, "asymmetry": 0.13, "isotope": "87Sr", "quadrupole_coupling_size_MHz": 18.9, "highest_NQR_line_MHz": 3.15}, "Sr2": {"Vzz_1e21_V_per_m2": 2.69, "asymmetry": 0.96, "isotope": "87Sr", "quadrupole_coupling_size_MHz": 19.9, "highest_NQR_line_MHz": 3.05}, "Cr": {"Vzz_1e21_V_per_m2": -7.74, "asymmetry": 0.08, "isotope": "53Cr", "quadrupole_coupling_size_MHz": 28.1, "highest_NQR_line_MHz": 14.0}, "Sn": {"Vzz_1e21_V_per_m2": -2.73, "asymmetry": 0.25}, "O1": {"Vzz_1e21_V_per_m2": 9.34, "asymmetry": 0.04, "Vzz_axis": "towards a neighbouring Sn", "isotope": "17O", "quadrupole_coupling_size_MHz": 5.78, "highest_NQR_line_MHz": 1.73}, "O2": {"Vzz_1e21_V_per_m2": 8.99, "asymmetry": 0.02, "Vzz_axis": "towards a neighbouring Sn", "isotope": "17O", "quadrupole_coupling_size_MHz": 5.57, "highest_NQR_line_MHz": 1.67}, "O3": {"Vzz_1e21_V_per_m2": 9.42, "asymmetry": 0.01, "Vzz_axis": "along its bonds to Cr and Sn", "isotope": "17O", "quadrupole_coupling_size_MHz": 5.83, "highest_NQR_line_MHz": 1.75}, "O4": {"Vzz_1e21_V_per_m2": 8.01, "asymmetry": 0.45, "Vzz_axis": "along its bonds to Cr and Sn", "isotope": "17O", "quadrupole_coupling_size_MHz": 4.96, "highest_NQR_line_MHz": 1.44}}}, "structure": {"cell": {"a": 9.8, "b": 5.604, "c": 6.901, "beta": 90.45}, "sites": [["Sr", "2a", 0, 0, 0], ["Sr", "4i", 0.3328, 0, 0.6644], ["Cr", "2c", 0, 0, 0.5], ["Sn", "4i", 0.3351, 0, 0.1737], ["O", "2b", 0, 0.5, 0], ["O", "4e", 0.25, 0.25, 0], ["O", "4i", 0.174, 0, 0.3551], ["O", "8j", 0.0699, 0.2394, 0.6663]], "relaxed_in": "r²SCAN+U (U = 1 eV on Cr)", "starting_structure": "a calculated one from the Alexandria database"}, "ground_state": {"method": "r²SCAN+U", "program": "dft", "energy_above_hull_meV_per_atom": 53, "magnetic_order": "antiferromagnetic"}, "notes_on_the_results": {"notes": ["By Löwdin's projections, O1's p orbital along the axis of Vzz holds 1.54 electrons, and the two across it 1.78 each on average; O2's p orbital along the axis of Vzz holds 1.55 electrons, and the two across it 1.78 each on average; O3's p orbital along the axis of Vzz holds 1.53 electrons, and the two across it 1.77 each on average. These counts move charge from anions to cations, so they compare only between sites with like neighbours, and to about 0.03 electron. In our tests such counts followed large changes of a gradient, but not always those of about 10%.", "Where the asymmetry is near 1, Vzz's sign and axis say little.", "The remaining notes are on the crystal's structure and ground state.", "The crystal's relaxation began in space group P-3m1 with 15 atoms in the primitive cell, and didn't keep that symmetry.", "The electrons with a U may settle in several states, and this is the lowest that a search found in this cell.", "In our tests on oxides of tetravalent or pentavalent Cr, so narrow a gap in r²SCAN with a U was typically a quarter of HSE06's. So it may be several times too narrow, though the only one that we could set against measurement was too wide."]}, "run_times": {"this_property": ["r²SCAN+U single point with electric field gradients (30 atoms, 120 k-points, spin-polarised): 47 s on 16 vCPUs (AMD EPYC).", "r²SCAN+U single point (30 atoms, 120 k-points, spin-polarised): 70 s on 16 vCPUs (AMD EPYC).", "Together these used 31 vCPU-minutes."]}}